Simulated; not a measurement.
{"formula": "Mg3CrH8", "space_group": "P2_12_12_1", "property": "orbital make-up of the electronic states", "method": {"name": "r²SCAN, with Löwdin's projections of the states", "program": "our DFT code", "known_error": "In our tests on 61 crystals, our DFT code and VASP agreed within 0.05 eV on a centre and 1 point on a share nine times in ten, but another choice of orbitals often changes a share by 10 to 60% of itself, and typically moves a centre by 0.1 eV, or by 0.3 for an early metal's d and 0.7 for a metal's p."}, "notes": ["Our DFT code projects the states on free atoms' orbitals, made orthogonal by Löwdin's method, and our own script averages over energy, so counts and shares are approximate.", "A shell's centre is the mean energy of the middle 80% of its filled states, over all its element's atoms, and its marks are the means around their 10% and 90% points. Its count includes its share of the bonds, so a formally empty shell has one too.", "Energies are from the valence-band top, and states are counted down to −12 eV, or −17 for Cr 3d. A shell may have gaps between its marks, so its centre is a mean and needn't be a level. Weight in a distant band can pull a mark far out, and the centre too.", "The shares of the highest filled and the lowest empty state are means over any states that are degenerate with them. Those within 0.3 eV can differ, since a flatter band nearby can outweigh that state.", "The rest of the states lies in shells that aren't named, such as most elements' outer s, or in no orbital, as between the atoms. Most metals' empty p shells aren't projected on, so their neighbours' counts and shares take in part of that weight.", "The remaining notes are on the crystal's structure and ground state.", "The gap in r²SCAN is typically 20 to 30% too narrow, by our tests."], "values": {"filled_shells": {"Cr 3d": {"electrons_per_atom": 6.0, "centre_eV": -1.7, "lower_mark_eV": -4.6, "upper_mark_eV": -0.1}, "H 1s": {"electrons_per_atom": 1.4, "centre_eV": -4.82, "lower_mark_eV": -7.8, "upper_mark_eV": -2.9}}, "shares_within_0.3_eV_of_the_valence_band_top_percent": {"Cr 3d": 90, "H 1s": 3, "the rest": 6}, "shares_within_0.3_eV_of_the_conduction_band_bottom_percent": {"Cr 3d": 49, "H 1s": 25, "the rest": 26}, "shares_of_the_highest_filled_state_percent": {"Cr 3d": 95, "H 1s": 1, "the rest": 4}, "shares_of_the_lowest_empty_state_percent": {"Cr 3d": 53, "H 1s": 25, "the rest": 22}}, "structure": {"cell": {"a": 4.754, "b": 8.504, "c": 9.53}, "sites": [["Mg", "4a", 0.1761, 0.1166, 0.0425], ["Mg", "4a", 0.2524, 0.4225, 0.1954], ["Mg", "4a", 0.2547, 0.7632, 0.1121], ["Cr", "4a", 0.2385, 0.096, 0.3264], ["H", "4a", 0.0011, 0.4247, 0.56], ["H", "4a", 0.0242, 0.0885, 0.4627], ["H", "4a", 0.0459, 0.6189, 0.2749], ["H", "4a", 0.0498, 0.792, 0.7329], ["H", "4a", 0.1134, 0.0118, 0.6981], ["H", "4a", 0.1622, 0.9078, 0.3508], ["H", "4a", 0.1891, 0.2813, 0.3788], ["H", "4a", 0.2116, 0.6753, 0.5122]], "relaxed_in": "r²SCAN", "starting_structure": "a calculated one from the Open Quantum Materials Database"}, "ground_state": {"method": "r²SCAN", "program": "our DFT code", "energy_above_hull_meV_per_atom": 0, "magnetic_order": "none"}, "run_times": {"this_property": ["Our DFT code, r²SCAN single point with density of states (48 atoms, 54 k-points, 504-point k-mesh for the density of states): 2.3 min on 16 vCPUs (Intel Xeon)."]}}